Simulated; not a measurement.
{"material": "PtIn₂ on α-Ga₂O₃(0001)", "family": "contacts to zinc oxide and gallium oxide", "design": {"semiconductor": "alpha-Ga2O3", "face": "(0001)", "contact": "PtIn2"}, "name": "PtIn₂ on α-Ga₂O₃(0001)", "semiconductor": "alpha-Ga2O3", "semiconductor_face": "(0001)", "contact": "PtIn2", "contact_structure": "relaxed from COD 9009697", "contact_space_group": "Fm-3m", "spin": "none, so any magnetic order is left out", "terminating_element": null, "segregated_element": null, "method": "Periodic cells of alternating semiconductor and contact, each with two interfaces and its own orientation of the contact, which takes the strain. The learned potential PET-MAD chose each cell's endings and arrangement. Our DFT code then relaxed all but the semiconductor's middle in r²SCAN (PAW, 480 eV). A barrier joins r²SCAN's Fermi level to the bulk's HSE06 band edges through the electrostatic potential in that middle, with spin–orbit coupling in the valence edge. It and the interface energy are means of the cell's two interfaces. The interface energy is against the bulk semiconductor and the strained contact, whose strain energy is the learned potential's, at the chemical potentials given, which are in the middle of any range that is left free, and against the pure element for any added atoms. That with no reservoir has each cell at the potentials that favour it least, of those that the two crystals allow. A relaxation has settled once its forces are under 0.12 eV/Å and the next step promises under 0.03 eV, or once they are under 0.35 eV/Å and two steps have gained under 0.03 eV.", "check_against_measurements": {"summary": "This method failed its comparison with measurements on such contacts. Against published electron barriers of 28 contacts on ZnO and β-Ga₂O₃, it was 0.57 eV off (root mean square), and 0.28 eV too low on average. The difference between two contacts was 0.75 eV off, which is worse than the 0.25 eV of predicting none, as it makes barriers vary with the metal far more than measured ones do. Compounds and interface energies are unchecked. That comparison came before the search was made to favour stoichiometric faces, and a rerun of most of its cases was still worse than predicting none. The calculated gaps of ZnO and β-Ga₂O₃ are only 2.50 and 4.19 eV, against a measured 3.35 (as quoted in Allen's thesis, University of Canterbury, 2008) and 4.88 (as quoted by Mock et al., Physical Review B 96, 245205, 2017), so hole barriers are probably too low. So these values are this method's, and aren't known to be a real contact's.", "properties": {}}, "notes": ["with one cell, the barrier is that of the arrangement found, and another search could give a different one", "every interface is clean and at 0 K; the search lets the outer 3 to 4 Å of each crystal mix, which for a reactive metal can take up most or all of the contact, as that may be only 11 Å thick", "the search is short and can miss the lowest arrangement, and the barriers have no image lowering or band bending", "the k-mesh is shifted to leave out the zone's centre, so states at a band's very edge aren't sampled; a negative barrier means that the Fermi level lies in the band, and its size is rough", "VASP supplied the band edges' small steps from the k-mesh to the true extrema, and the spin–orbit shift", "in choosing the cells, any more or less O than a stoichiometric face has was priced at whichever end of the semiconductor's range of chemical potentials favours it least"], "electron_barrier_eV": 0.75, "hole_barrier_eV": 3.87, "hse06_band_gap_eV": 4.62, "interface_energy_J_per_m2": 1.4, "interface_energy_with_no_reservoir_J_per_m2": 1.4, "values_are": "means over the cells", "cells_without_a_result": 0, "barrier_standard_error_eV": 0.27, "barrier_standard_error_is": "from the 0.27 eV by which such a contact's cells usually scatter", "chemical_potentials_against_the_elements_eV": {"Ga": -2.59, "O": -1.72, "Pt": -0.91, "In": -0.46}, "cells": [{"contact_face": "(111)", "contact_strains_percent": [-4.7, -4.7], "area_angstrom2": 64.5, "formula": "Ga66In32O99Pt16", "electron_barrier_eV": 0.75, "hole_barrier_eV": 3.87, "interface_energy_J_per_m2": 1.4, "rough_electron_barriers_at_the_semiconductors_upper_and_lower_faces_from_the_field_in_its_middle_eV": [0.67, 0.84], "k_mesh": [4, 4, 1], "largest_force_eV_per_angstrom": 0.075, "relaxation_settled": true, "thickest_mixed_layer_angstrom": 0.0, "contact_atoms": 48, "contact_atoms_over_3.6_angstrom_from_the_semiconductors": 37, "structure_from_the_learned_potential": {"lattice_angstrom": [[0.0, 8.633, 0.0], [-7.476, -4.317, 0.0], [3.737, -0.122, 41.339]], "species": ["In", "In", "In", "In", "Pt", "Pt", "Pt", "Pt", "In", "In", "In", "In", "Ga", "Ga", "O", "O", "O", "O", "O", "O", "O", "O", "O", "Ga", "Ga", "Ga", "Ga", "Ga", "Ga", "Ga", "O", "O", "O", "O", "O", "O", "O", "O", "O", "Ga", "Ga", "Ga", "Ga", "Ga", "Ga", "O", "O", "O", "O", "O", "O", "O", "O", "O", "Ga", "Ga", "Ga", "Ga", "Ga", "Ga", "O", "O", "O", "O", "O", "O", "O", "O", "O", "Ga", "Ga", "Ga", "Ga", "Ga", "Ga", "O", "O", "O", "O", "O", "O", "O", "O", "O", "Ga", "Ga", "Ga", "Ga", "Ga", "Ga", "O", "O", "O", "O", "O", "O", "O", "O", "O", "Ga", "Ga", "Ga", "Ga", "Ga", "Ga", "O", "O", "O", "O", "O", "O", "O", "O", "O", "Ga", "Ga", "Ga", "Ga", "Ga", "Ga", "O", "O", "O", "O", "O", "O", "O", "O", "O", "Ga", "Ga", "Ga", "Ga", "Ga", "Ga", "O", "O", "O", "O", "O", "O", "O", "O", "O", "Ga", "Ga", "Ga", "Ga", "Ga", "Ga", "O", "O", "O", "O", "O", "O", "O", "O", "O", "Ga", "Ga", "Ga", "Ga", "Ga", "Ga", "Ga", "O", "O", "O", "O", "O", "O", "O", "O", "O", "Ga", "Ga", "In", "In", "In", "In", "Pt", "Pt", "Pt", "Pt", "In", "In", "In", "In", "In", "In", "In", "In", "Pt", "Pt", "Pt", "Pt", "In", "In", "In", "In", "In", "In", "In", "In", "Pt", "Pt", "Pt", "Pt", "In", "In", "In", "In"], "cartesian_positions_angstrom": [[-4.98, 0.001, -16.09], [-1.335, 6.344, -15.857], [-4.827, 4.305, -15.863], [-1.313, 2.304, -15.861], [-6.209, 2.073, -14.979], [-2.575, 0.026, -14.976], [-6.164, -2.096, -14.98], [-2.494, 4.315, -14.387], [-7.475, -4.314, -14.256], [-3.892, 2.0, -13.549], [-7.261, -0.055, -13.549], [-3.796, -1.945, -13.546], [-2.491, 4.316, -11.905], [-7.475, 4.316, -11.657], [-4.104, 1.522, -11.401], [-6.744, 0.0, -11.4], [-4.107, -1.522, -11.4], [-4.213, 4.247, -11.212], [-1.69, 5.845, -11.218], [-1.569, 2.86, -11.214], [-6.534, 2.845, -11.177], [-6.67, -2.766, -11.179], [-1.743, -0.079, -11.178], [-4.985, 0.001, -10.727], [-2.46, 1.453, -10.359], [-4.987, 5.72, -10.358], [-0.029, 5.776, -10.358], [-4.956, 2.928, -10.028], [-2.461, 7.145, -10.028], [-0.057, 2.874, -10.028], [-5.785, 1.336, -9.221], [-3.422, 0.027, -9.218], [-5.74, -1.368, -9.217], [-3.271, 2.727, -8.984], [-3.476, 5.785, -8.985], [-0.727, 4.436, -8.985], [-5.728, 4.453, -8.953], [-0.99, 1.444, -8.955], [-0.755, 7.049, -8.954], [-2.492, 4.315, -8.197], [-7.475, 4.315, -8.156], [-4.984, 0.0, -8.018], [-4.945, 5.687, -7.532], [-2.451, 1.506, -7.532], [-0.08, 5.755, -7.53], [-6.71, 2.982, -6.766], [-1.536, 0.003, -6.766], [-6.704, -2.988, -6.765], [-4.192, 1.296, -6.746], [-6.501, 0.037, -6.746], [-4.257, -1.333, -6.746], [-3.985, 4.276, -6.734], [-1.709, 3.042, -6.734], [-1.781, 5.631, -6.733], [0.013, 2.882, -5.902], [-2.503, -1.43, -5.902], [-4.986, 2.864, -5.902], [-4.984, 0.0, -5.247], [-7.476, -4.317, -5.308], [-2.492, 4.316, -5.304], [-3.244, -0.13, -4.499], [-0.759, 1.566, -4.51], [-3.471, 2.869, -4.498], [-5.74, 4.19, -4.51], [-3.256, 5.889, -4.498], [-5.966, -1.442, -4.499], [-0.748, 4.191, -4.498], [-5.742, 1.572, -4.5], [-0.976, 7.193, -4.51], [-2.492, 1.439, -3.657], [-4.984, -2.878, -3.657], [0.0, 5.755, -3.657], [0.0, 2.878, -3.064], [-2.492, -1.439, -3.064], [-4.984, 2.878, -3.064], [-6.72, 0.128, -2.24], [-1.736, 2.75, -2.24], [-6.498, -2.878, -2.24], [-1.736, 0.128, -2.24], [-4.228, -1.567, -2.24], [-1.513, 5.755, -2.24], [-4.228, 4.445, -2.24], [-6.72, 2.75, -2.24], [-4.005, 1.439, -2.24], [-4.984, 0.0, -1.417], [-7.476, -4.316, -1.417], [-2.492, 4.316, -1.417], [-2.492, 1.439, -0.823], [-4.984, 5.755, -0.823], [-7.476, 1.439, -0.823], [-0.757, 1.311, 0.0], [-5.741, -1.311, 0.0], [-0.979, 4.316, 0.0], [-3.249, 5.627, 0.0], [-0.757, 7.322, 0.0], [-3.471, 0.0, 0.0], [-5.741, 1.311, 0.0], [-3.249, 3.006, 0.0], [-5.963, 4.316, 0.0], [0.0, 2.878, 0.823], [-2.492, -1.439, 0.823], [-4.984, 2.878, 0.823], [-4.984, 0.0, 1.417], [-7.476, -4.316, 1.417], [-2.492, 4.316, 1.417], [-4.228, 1.567, 2.24], [-6.72, -0.128, 2.24], [-4.005, -1.439, 2.24], [-6.72, -2.75, 2.24], [-1.736, -0.128, 2.24], [-6.498, 2.878, 2.24], [-1.736, 5.884, 2.24], [-4.228, 4.188, 2.24], [-1.513, 2.878, 2.24], [-2.492, 1.439, 3.064], [-4.984, -2.878, 3.064], [0.0, 5.755, 3.064], [0.0, 2.878, 3.657], [-2.492, -1.439, 3.657], [-4.984, 2.878, 3.657], [-5.74, -1.566, 4.526], [-3.248, 0.122, 4.524], [-5.955, 1.446, 4.514], [-0.764, 7.062, 4.497], [-5.731, 4.444, 4.516], [-0.977, 1.44, 4.504], [-3.252, 2.737, 4.499], [-0.751, 4.441, 4.495], [-3.48, 5.764, 4.507], [-4.984, 0.005, 5.321], [-7.477, -4.318, 5.303], [-2.498, 4.313, 5.222], [-2.48, 1.429, 5.906], [-4.978, -2.863, 5.918], [-0.011, 5.741, 5.885], [-6.782, 3.004, 6.722], [-1.757, 5.638, 6.719], [-6.477, 0.018, 6.747], [-1.698, 2.994, 6.729], [-6.713, -3.007, 6.762], [-4.013, 4.27, 6.743], [-1.506, 0.02, 6.777], [-4.182, -1.319, 6.812], [-4.188, 1.328, 6.794], [-5.086, 2.866, 7.477], [-7.435, -1.426, 7.551], [-2.434, 7.208, 7.597], [-2.475, 4.29, 7.972], [-4.913, 0.001, 8.191], [-0.01, 0.027, 8.182], [-5.689, 1.584, 8.945], [-5.92, -1.46, 8.956], [-5.705, 4.186, 8.946], [-0.813, 4.227, 9.004], [-0.962, 7.185, 9.01], [-3.23, 5.752, 9.107], [-0.771, 1.54, 9.093], [-3.203, -0.109, 9.134], [-3.247, 2.966, 9.28], [-5.0, 5.746, 9.898], [-7.447, 1.454, 9.967], [-2.414, 1.382, 10.207], [-4.972, 2.836, 10.307], [-7.428, -1.482, 10.335], [-2.424, 7.23, 10.454], [-2.532, 4.286, 10.646], [-6.729, 0.062, 11.089], [-6.608, 2.728, 11.179], [-1.562, 5.733, 11.247], [-6.432, -2.809, 11.245], [-4.262, 4.394, 11.301], [-4.141, -1.519, 11.311], [-4.077, 1.477, 11.368], [-1.574, 2.862, 11.394], [-1.588, 0.028, 11.443], [-5.115, -0.02, 11.934], [-7.146, 4.278, 11.955], [-4.677, -2.693, 13.136], [-1.074, 4.192, 13.337], [-4.76, 2.209, 13.581], [-1.629, -0.101, 13.76], [-5.981, -0.16, 14.307], [-6.377, 4.209, 14.395], [-2.476, 6.19, 14.728], [-2.427, 2.185, 14.865], [-7.387, 1.938, 15.604], [-7.319, -2.174, 15.618], [-3.91, 4.219, 15.803], [-3.731, -0.164, 15.777], [-6.318, 4.193, 17.434], [-2.454, 6.318, 17.522], [-6.21, -0.121, 17.463], [-2.453, 2.065, 17.575], [-7.453, 2.016, 18.56], [-3.79, 4.199, 18.61], [-7.442, -2.268, 18.587], [-3.716, -0.128, 18.571], [-4.972, -2.264, 19.677], [-1.218, -0.129, 19.641], [-4.982, 2.023, 19.665], [-1.256, 4.195, 19.66], [-7.476, 2.029, 21.423], [-3.742, 4.195, 21.452], [-7.47, -2.277, 21.431], [-3.72, -0.115, 21.431], [-1.234, 4.189, 22.527], [-4.996, 2.022, 22.528], [-1.232, -0.124, 22.496], [-4.983, -2.258, 22.532], [-6.174, 4.201, 23.583], [-2.505, 6.313, 23.581], [-6.232, -0.12, 23.611], [-2.519, 2.071, 23.58]]}, "structure_relaxed_in_r2scan": {"lattice_angstrom": [[0.0, 8.633, 0.0], [-7.476, -4.317, 0.0], [3.785, -0.108, 41.354]], "species": ["In", "In", "In", "In", "Pt", "Pt", "Pt", "Pt", "In", "In", "In", "In", "Ga", "Ga", "O", "O", "O", "O", "O", "O", "O", "O", "O", "Ga", "Ga", "Ga", "Ga", "Ga", "Ga", "Ga", "O", "O", "O", "O", "O", "O", "O", "O", "O", "Ga", "Ga", "Ga", "Ga", "Ga", "Ga", "O", "O", "O", "O", "O", "O", "O", "O", "O", "Ga", "Ga", "Ga", "Ga", "Ga", "Ga", "O", "O", "O", "O", "O", "O", "O", "O", "O", "Ga", "Ga", "Ga", "Ga", "Ga", "Ga", "O", "O", "O", "O", "O", "O", "O", "O", "O", "Ga", "Ga", "Ga", "Ga", "Ga", "Ga", "O", "O", "O", "O", "O", "O", "O", "O", "O", "Ga", "Ga", "Ga", "Ga", "Ga", "Ga", "O", "O", "O", "O", "O", "O", "O", "O", "O", "Ga", "Ga", "Ga", "Ga", "Ga", "Ga", "O", "O", "O", "O", "O", "O", "O", "O", "O", "Ga", "Ga", "Ga", "Ga", "Ga", "Ga", "O", "O", "O", "O", "O", "O", "O", "O", "O", "Ga", "Ga", "Ga", "Ga", "Ga", "Ga", "O", "O", "O", "O", "O", "O", "O", "O", "O", "Ga", "Ga", "Ga", "Ga", "Ga", "Ga", "Ga", "O", "O", "O", "O", "O", "O", "O", "O", "O", "Ga", "Ga", "In", "In", "In", "In", "Pt", "Pt", "Pt", "Pt", "In", "In", "In", "In", "In", "In", "In", "In", "Pt", "Pt", "Pt", "Pt", "In", "In", "In", "In", "In", "In", "In", "In", "Pt", "Pt", "Pt", "Pt", "In", "In", "In", "In"], "cartesian_positions_angstrom": [[-5.013, 0.008, -16.116], [-1.334, 6.358, -15.916], [-4.86, 4.294, -15.904], [-1.32, 2.298, -15.899], [-6.234, 2.079, -14.987], [-2.585, 0.025, -15.035], [-6.18, -2.113, -15.015], [-2.501, 4.328, -14.413], [-7.504, -4.313, -14.264], [-3.883, 1.999, -13.602], [-7.283, -0.053, -13.591], [-3.788, -1.95, -13.595], [-2.489, 4.32, -11.931], [-7.472, 4.311, -11.718], [-4.103, 1.535, -11.352], [-6.74, -0.012, -11.346], [-4.098, -1.516, -11.35], [-4.195, 4.253, -11.172], [-1.696, 5.829, -11.167], [-1.576, 2.876, -11.173], [-6.542, 2.862, -11.106], [-6.683, -2.786, -11.114], [-1.716, -0.083, -11.105], [-4.978, 0.01, -10.739], [-2.448, 1.454, -10.347], [-4.989, 5.719, -10.345], [-0.028, 5.779, -10.342], [-4.954, 2.926, -10.015], [-2.461, 7.149, -10.009], [-0.049, 2.875, -10.013], [-5.799, 1.341, -9.158], [-3.402, 0.039, -9.152], [-5.743, -1.397, -9.14], [-3.275, 2.727, -8.944], [-3.472, 5.788, -8.946], [-0.717, 4.43, -8.94], [-5.714, 4.448, -8.912], [-0.991, 1.453, -8.913], [-0.759, 7.043, -8.909], [-2.489, 4.316, -8.204], [-7.472, 4.316, -8.167], [-4.982, -0.002, -8.009], [-4.948, 5.7, -7.538], [-2.457, 1.498, -7.535], [-0.068, 5.753, -7.529], [-6.711, 2.98, -6.73], [-1.537, 0.006, -6.732], [-6.699, -2.99, -6.73], [-4.193, 1.295, -6.711], [-6.499, 0.036, -6.71], [-4.257, -1.33, -6.708], [-3.988, 4.292, -6.703], [-1.72, 3.033, -6.701], [-1.766, 5.625, -6.7], [0.009, 2.879, -5.903], [-2.498, -1.433, -5.903], [-4.983, 2.87, -5.904], [-4.984, 0.001, -5.251], [-7.476, -4.316, -5.318], [-2.492, 4.317, -5.309], [-3.249, -0.132, -4.474], [-0.755, 1.563, -4.484], [-3.472, 2.873, -4.475], [-5.745, 4.189, -4.484], [-3.252, 5.888, -4.474], [-5.966, -1.436, -4.474], [-0.751, 4.189, -4.475], [-5.737, 1.57, -4.473], [-0.975, 7.198, -4.484], [-2.492, 1.439, -3.657], [-4.984, -2.878, -3.657], [0.0, 5.755, -3.657], [0.0, 2.878, -3.064], [-2.492, -1.439, -3.064], [-4.984, 2.878, -3.064], [-6.72, 0.128, -2.24], [-1.736, 2.75, -2.24], [-6.498, -2.878, -2.24], [-1.736, 0.128, -2.24], [-4.228, -1.567, -2.24], [-1.513, 5.755, -2.24], [-4.228, 4.445, -2.24], [-6.72, 2.75, -2.24], [-4.005, 1.439, -2.24], [-4.984, 0.0, -1.417], [-7.476, -4.316, -1.417], [-2.492, 4.316, -1.417], [-2.492, 1.439, -0.823], [-4.984, 5.755, -0.823], [-7.476, 1.439, -0.823], [-0.757, 1.311, 0.0], [-5.741, -1.311, 0.0], [-0.979, 4.316, 0.0], [-3.249, 5.627, 0.0], [-0.757, 7.322, 0.0], [-3.471, 0.0, 0.0], [-5.741, 1.311, 0.0], [-3.249, 3.006, 0.0], [-5.963, 4.316, 0.0], [0.0, 2.878, 0.823], [-2.492, -1.439, 0.823], [-4.984, 2.878, 0.823], [-4.984, 0.0, 1.417], [-7.476, -4.316, 1.417], [-2.492, 4.316, 1.417], [-4.228, 1.567, 2.24], [-6.72, -0.128, 2.24], [-4.005, -1.439, 2.24], [-6.72, -2.75, 2.24], [-1.736, -0.128, 2.24], [-6.498, 2.878, 2.24], [-1.736, 5.884, 2.24], [-4.228, 4.188, 2.24], [-1.513, 2.878, 2.24], [-2.492, 1.439, 3.064], [-4.984, -2.878, 3.064], [0.0, 5.755, 3.064], [0.0, 2.878, 3.657], [-2.492, -1.439, 3.657], [-4.984, 2.878, 3.657], [-5.736, -1.563, 4.494], [-3.251, 0.126, 4.494], [-5.957, 1.439, 4.485], [-0.761, 7.064, 4.469], [-5.735, 4.446, 4.487], [-0.98, 1.437, 4.478], [-3.248, 2.744, 4.47], [-0.758, 4.444, 4.469], [-3.481, 5.759, 4.482], [-4.984, 0.005, 5.327], [-7.478, -4.318, 5.308], [-2.498, 4.313, 5.238], [-2.48, 1.428, 5.908], [-4.982, -2.86, 5.92], [-0.014, 5.741, 5.888], [-6.764, 3.004, 6.682], [-1.764, 5.636, 6.686], [-6.487, 0.009, 6.71], [-1.709, 3.003, 6.694], [-6.724, -3.005, 6.719], [-4.01, 4.276, 6.71], [-1.512, 0.009, 6.741], [-4.182, -1.305, 6.762], [-4.194, 1.331, 6.756], [-5.078, 2.872, 7.477], [-7.449, -1.428, 7.553], [-2.446, 7.202, 7.604], [-2.479, 4.299, 7.986], [-4.918, -0.002, 8.195], [-0.007, 0.025, 8.183], [-5.685, 1.592, 8.899], [-5.916, -1.474, 8.905], [-5.696, 4.188, 8.895], [-0.797, 4.225, 8.944], [-0.962, 7.187, 8.961], [-3.246, 5.796, 9.022], [-0.774, 1.55, 9.025], [-3.204, -0.105, 9.096], [-3.252, 2.972, 9.244], [-4.991, 5.746, 9.896], [-7.456, 1.454, 9.943], [-2.414, 1.376, 10.202], [-4.972, 2.83, 10.292], [-7.425, -1.494, 10.317], [-2.445, 7.23, 10.451], [-2.521, 4.25, 10.709], [-6.702, 0.057, 11.003], [-6.622, 2.742, 11.116], [-1.562, 5.73, 11.163], [-6.455, -2.845, 11.172], [-4.262, 4.391, 11.251], [-4.165, -1.528, 11.285], [-4.092, 1.467, 11.343], [-1.57, 2.806, 11.338], [-1.599, 0.02, 11.402], [-5.154, -0.024, 11.959], [-7.147, 4.266, 11.971], [-4.688, -2.625, 13.225], [-1.113, 4.158, 13.576], [-4.743, 2.209, 13.616], [-1.605, -0.075, 13.808], [-5.967, -0.166, 14.358], [-6.379, 4.208, 14.398], [-2.472, 6.233, 14.804], [-2.441, 2.161, 14.963], [-7.37, 1.963, 15.677], [-7.322, -2.218, 15.695], [-3.92, 4.225, 15.829], [-3.725, -0.173, 15.855], [-6.296, 4.216, 17.484], [-2.426, 6.348, 17.57], [-6.186, -0.1, 17.472], [-2.431, 2.092, 17.653], [-7.433, 2.009, 18.598], [-3.79, 4.214, 18.617], [-7.42, -2.241, 18.633], [-3.706, -0.13, 18.642], [-4.959, -2.278, 19.72], [-1.194, -0.13, 19.658], [-4.97, 2.026, 19.697], [-1.266, 4.202, 19.699], [-7.469, 2.048, 21.427], [-3.708, 4.211, 21.474], [-7.452, -2.248, 21.443], [-3.682, -0.099, 21.451], [-1.205, 4.204, 22.554], [-4.979, 2.028, 22.504], [-1.211, -0.105, 22.495], [-4.965, -2.242, 22.536], [-6.177, 4.186, 23.562], [-2.495, 6.306, 23.568], [-6.211, -0.12, 23.619], [-2.512, 2.057, 23.576]]}}], "run_times": ["structure search with the learned potential PET-MAD (213 atoms): 946 s on 16 vCPUs (AMD EPYC).", "r²SCAN relaxation in our DFT code (213 atoms): 425 s on 16 vCPUs (Intel Xeon).", "r²SCAN single point in our DFT code (213 atoms): 648 s on 60 vCPUs (Intel Xeon)."]}